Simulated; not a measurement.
{"formula": "C16H13ClFN3O2S", "space_group": "P-1", "property": "Bader charges", "method": {"name": "r²SCAN+rVV10, with Bader's analysis of the density", "program": "our DFT code", "known_error": "In our tests on over 100 crystals, our DFT code's and VASP's mean charges of an element differed by 0.01 e in the median, and by about 0.3 e at most, in perchlorates, where our DFT code's match a calculation with all the electrons."}, "notes": ["Sites are numbered by element in the order of the structure's list, and are given only where an element's atoms differ by 0.05 e or more.", "A Bader charge is not an oxidation state: in a salt it's usually smaller, and in an alloy it also counts how the atoms share the space.", "Our own script averages the atoms' charges, and gives any maximum of the density on a bond between two like atoms of a non-metal or metalloid to those atoms."], "caution": "The crystal's structure or ground state is in some doubt; see the notes after the results.", "values": {"mean_charges_e": {"C": 0.15, "H": 0.08, "O": -1.37, "N": -1.03, "S": 3.21, "Cl": -0.21, "F": -0.69}, "charges_of_unlike_sites_e": {"C1": 0.31, "C2": -0.01, "C3": -0.03, "C4": -0.01, "C5": 0.0, "C6": 0.0, "C7": 0.36, "C8": -0.04, "C9": 0.7, "C10": 0.68, "C11": 0.01, "C12": 0.01, "C13": -0.02, "C14": 0.48, "C15": -0.02, "C16": 0.0, "H1": 0.06, "H2": 0.05, "H3": 0.1, "H4": 0.07, "H5": 0.08, "H6": 0.08, "H7": 0.06, "H8": 0.09, "H9": 0.11, "H10": 0.16, "H11": 0.07, "H12": 0.07, "H13": 0.09, "N1": -1.47, "N2": -0.78, "N3": -0.83}, "mean_basin_volumes_Å3": {"C": 9.9, "H": 6.3, "O": 18.0, "N": 14.3, "S": 5.3, "Cl": 28.0, "F": 16.6}}, "structure": {"cell": {"a": 6.786, "b": 8.694, "c": 13.09, "alpha": 96.96, "beta": 88.46, "gamma": 95.11}, "sites": [["C", "2i", 0.1694, 0.3308, 0.0025], ["C", "2i", 0.1562, 0.0096, 0.3025], ["C", "2i", 0.1573, 0.9744, 0.1958], ["C", "2i", 0.1849, 0.1626, 0.3454], ["C", "2i", 0.1864, 0.0914, 0.1329], ["C", "2i", 0.2141, 0.2845, 0.2838], ["C", "2i", 0.2148, 0.2466, 0.1756], ["C", "2i", 0.2234, 0.5742, 0.2673], ["C", "2i", 0.237, 0.4447, 0.3328], ["C", "2i", 0.288, 0.6498, 0.5678], ["C", "2i", 0.3055, 0.8039, 0.6247], ["C", "2i", 0.313, 0.8155, 0.7322], ["C", "2i", 0.3167, 0.9394, 0.5758], ["C", "2i", 0.3324, 0.9616, 0.787], ["C", "2i", 0.3374, 0.0842, 0.6334], ["C", "2i", 0.3455, 0.0968, 0.7404], ["H", "2i", 0.0154, 0.2824, 0.0041], ["H", "2i", 0.1281, 0.9177, 0.3515], ["H", "2i", 0.179, 0.4398, 0.9694], ["H", "2i", 0.1363, 0.8549, 0.1608], ["H", "2i", 0.1809, 0.1933, 0.428], ["H", "2i", 0.1904, 0.062, 0.0503], ["H", "2i", 0.26, 0.2506, 0.956], ["H", "2i", 0.2857, 0.55, 0.6112], ["H", "2i", 0.3056, 0.7127, 0.7719], ["H", "2i", 0.2893, 0.6842, 0.3058], ["H", "2i", 0.3117, 0.9291, 0.4928], ["H", "2i", 0.3481, 0.1891, 0.5955], ["H", "2i", 0.3599, 0.2088, 0.7868], ["O", "2i", 0.3331, 0.6362, 0.0771], ["O", "2i", 0.4465, 0.4893, 0.8163], ["N", "2i", 0.2403, 0.3618, 0.1082], ["N", "2i", 0.2622, 0.4735, 0.4313], ["N", "2i", 0.2748, 0.6284, 0.4689], ["S", "2i", 0.3574, 0.5289, 0.1499], ["Cl", "2i", 0.0293, 0.4065, 0.7582], ["F", "2i", 0.3388, 0.9731, 0.8906]], "relaxed_in": "r²SCAN+rVV10", "starting_structure": "a measured one from the Crystallography Open Database"}, "ground_state": {"method": "r²SCAN+rVV10", "program": "our DFT code", "energy_above_hull_meV_per_atom": 350, "magnetic_order": "none"}, "notes_on_the_results": {"notes": ["The basins leave out 4% of the cell, where the density is under 0.001 electrons per bohr³.", "The remaining notes are on the crystal's structure and ground state.", "Its volume ends 7% smaller than in the measured structure from which it began. The calculation leaves out thermal and zero-point expansion.", "In our tests on crystals of molecules, so narrow a gap in r²SCAN+rVV10 was typically 25 to 40% narrower than HSE06's, which may itself be too narrow."]}, "run_times": {"this_property": ["Our DFT code, r²SCAN+rVV10 single point with Bader charges (74 atoms, 60 k-points): 2.1 min on 16 vCPUs (Intel Xeon)."]}}